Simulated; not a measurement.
{"formula": "Co6Ni5Pt", "space_group": "Immm", "property": "magnetic moments under pressure", "method": {"name": "r²SCAN, from cells of slightly less and more volume with the shape and atoms relaxed, at 0 K", "program": "dft", "known_error": "In our tests of r²SCAN on three strongly magnetic metals, the net moment's fall with pressure was within 12% of the measured one in two of them, but three times too small in YFe₂, and in 29 crystals whose d ln m/d ln V was 1 or more, another meta-GGA found no magnetic order in half, and typically differed by a factor of two in the rest."}, "notes": ["The values leave out spin–orbit coupling.", "The remaining notes are on the crystal's structure and ground state.", "r²SCAN puts the magnetic metals Cr, Fe and Co too low in energy beside many of their compounds, so one that has been made can seem unstable, most of all where that element is among its competing phases.", "r²SCAN can give a metal moments that are too large, or that the real one lacks, and can choose the wrong order."], "structure": {"cell": {"a": 3.49, "b": 7.304, "c": 10.462}, "sites": [["Co", "4g", 0, 0.2414, 0], ["Co", "8l", 0, 0.254, 0.3304], ["Ni", "2b", 0, 0.5, 0.5], ["Ni", "4i", 0, 0, 0.1652], ["Ni", "4j", 0.5, 0, 0.3262], ["Pt", "2c", 0.5, 0.5, 0]], "relaxed_in": "r²SCAN", "starting_structure": "a calculated one from the Alexandria database"}, "values": {"log_moment_slope_with_log_volume": 0.51, "hydrostatic_bulk_modulus_GPa": 222}, "ground_state": {"method": "r²SCAN", "program": "dft", "energy_above_hull_meV_per_atom": 23, "magnetic_order": "ferromagnetic"}, "notes_on_the_results": {"notes": ["With 2% less and more volume (steps of 0.02 in ln V), and the shape and atoms relaxed, in the same magnetic order, the pressure changes by +4.67 and −4.20 GPa, which is a bulk modulus of 222 GPa. Each 1% of volume changes a by 0.41%, b by 0.35% and c by 0.24%.", "The integral of the spin density's size, which is 1.51 μB per atom, changes by −0.96% when squeezed and by +1.06% when stretched, so d ln m/d ln V is 0.51. The net moment changes by −0.114 and +0.140 μB per formula unit."]}, "run_times": {"this_property": ["r²SCAN relaxation in a fixed cell, 6 runs (12 atoms, 675 k-points, spin-polarised): from 21 s (1 step) to 92 s (3 steps) on 16 vCPUs, summing to 5.7 min."]}}